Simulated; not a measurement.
{"material": "amorphous SiO₂/largely crystalline HfO₂ with an oxide layer of 75% Lu and 25% Ge", "family": "dipole layers between amorphous silica and largely crystalline hafnia", "design": {"dopant": "Ge", "codopant": "Lu", "share": 75}, "added_cations_1e14_per_cm2": {"Ge": 1.81, "Lu": 5.44}, "method": "Learned potentials made this structure. NEP89 quenched the two films, and PET-MAD relaxed them, and then, with every mass set to 25 u, melted the middle of the stack at 5000 K, held it at 3200 K for 4.5 ps, cooled it to 1400 K in 9 ps and then to 100 K, and relaxed it. r²SCAN at 500 eV (PAW, Γ point, dipole correction) then relaxed it for up to 12 steps, towards 0.12 eV/Å. Atoms tagged 0 stayed where the potentials put them, and those tagged 2 moved as one body. The undoped stacks' and crystalline oxides' values were calculated beforehand in the DFT code, with the same PAW files. A threshold shift is the vacuum step of a blank, which is the same stack with a layer of HfO₂, less this stack's.", "check_against_measurements": "This method missed its check: for six elements, differences between mean shifts were 0.32 V off, where 0.25 was allowed and predicting no change gives 0.44. That supports a large change's direction, and not its size. The other quantities are unchecked. No measured shift was compared for Ge. No measured shift was compared for Lu.", "limits": "There is no silicon channel, gate metal or fixed charge, and the layer was put at the interface by hand. The potentials have no explicit long-range electrostatics. PET-MAD's energies favour large dipoles more than r²SCAN's do, so it probably exaggerates differences between layers. The slab's free faces can set its gap. The melt's height is fixed by an assumed volume for each oxide, which the added thickness mostly repeats.", "note": "This is one small glass. Its step scatters from glass to glass by 0.6 to 1.2 V, depending on the layer, so only the mean of many is a prediction. A state's shares are as the DFT code divides it among the atoms, and another division would give other shares.", "zero_of_the_shifts": "The blank only adds HfO₂ to HfO₂, which should shift nothing, yet its vacuum step lies 0.26 ± 0.05 V from that of the stack with no layer, for an unknown cause. So the zero of these shifts is unsure by about that much, and those from the blank were mostly more negative than the measured ones. This layer's mean shift is negative from the blank and positive from the stack with no layer, so the calculation doesn't show which way it moves a threshold.", "threshold_shift_of_all_cells_V": {"mean": -0.256, "standard_error": 0.082, "cells": 127, "mean_from_the_stack_with_no_layer": 0.015}, "r2SCAN": {"vacuum_step_hafnia_less_silica_eV": -1.847, "slab_gap_eV": 3.861, "highest_filled_state_shares": {"O": 0.9, "Si": 0.0, "Hf": 0.02, "Lu": 0.07, "Ge": 0.0}, "lowest_empty_state_shares": {"O": 0.4, "Si": 0.0, "Hf": 0.6, "Lu": 0.0, "Ge": 0.0}, "threshold_shift_V": 0.557, "largest_force_left_eV_per_angstrom": 0.11, "dopants": {"Ge": {"effective_coordination_number": 4.85, "oxygen_bond_angstrom": 1.817, "share_of_its_oxygens_on_Si": 0.0, "share_of_its_oxygens_on_Hf": 0.9}, "Lu": {"effective_coordination_number": 5.22, "oxygen_bond_angstrom": 2.203, "share_of_its_oxygens_on_Si": 0.35, "share_of_its_oxygens_on_Hf": 0.61}}, "Si_O_Si_bridges": 45, "oxygens_on_one_Si": 6, "O_O_bonds": 0}, "structure_from_the_learned_potentials": {"cell_angstrom": [10.5, 10.5, 29.0], "elements": "O O O Si O Si Si Si Si O O O Si O O Si O O Si O Si O O Si O Si O Si O Si O O O O O Si O O Si O Si O O O O O O Si O O O O O O O Si O Si Si Si Si O Si O O O O O Si O O O O Hf O Hf Hf O O O O O O O O O Hf Hf O O O Hf O Hf O O O O Hf O Hf O O O Hf O Hf Hf O O O O Hf Hf Hf O Hf Hf O Hf O O O Hf Hf Hf O O O Hf O Hf O O O O O O O O Hf O O O O Lu O O Lu O O Lu Lu O Ge O O O O Lu O O O Lu Ge", "tags": "101001111001011111000011000010001111110101010010000100011110101101010100221221221222211121211122222122112111212212211112111122121221112121111222111111111111111111111", "positions_angstrom": [[2.632, 5.36, 10.396], [8.64, 5.703, 7.556], [2.106, 9.789, 9.135], [5.654, 4.928, 6.746], [6.681, 10.021, 8.856], [5.921, 0.916, 9.131], [0.072, 5.284, 13.539], [2.196, 6.529, 11.476], [1.576, 4.8, 9.271], [6.353, 4.644, 8.193], [8.553, 8.902, 7.438], [1.224, 2.486, 12.324], [1.719, 0.686, 8.537], [7.892, 0.823, 12.274], [8.071, 6.099, 11.98], [9.245, 0.458, 11.3], [4.599, 0.634, 10.028], [9.612, 1.966, 10.81], [2.967, 1.622, 5.968], [2.766, 3.223, 5.657], [8.082, 9.222, 8.935], [2.188, 3.916, 8.026], [7.912, 7.877, 9.873], [0.642, 2.527, 10.848], [8.873, 7.211, 5.409], [7.969, 4.474, 8.403], [9.904, 9.843, 5.397], [2.728, 4.519, 6.611], [9.654, 4.311, 12.58], [0.227, 0.651, 5.938], [0.451, 7.987, 6.779], [4.494, 1.259, 5.475], [7.257, 3.481, 12.136], [9.021, 10.135, 9.909], [8.354, 4.51, 9.969], [2.652, 8.337, 9.383], [1.498, 1.647, 9.786], [5.926, 7.075, 11.379], [8.563, 2.838, 6.015], [2.99, 0.305, 12.199], [8.208, 5.837, 5.985], [6.839, 1.876, 10.081], [2.876, 1.287, 7.562], [5.395, 1.583, 12.31], [8.455, 3.114, 7.629], [5.592, 3.574, 5.881], [1.103, 6.055, 12.534], [9.53, 8.482, 6.225], [0.432, 0.506, 7.554], [6.58, 5.996, 5.938], [1.726, 0.815, 5.276], [1.651, 7.726, 10.514], [4.114, 5.325, 6.872], [0.811, 6.047, 8.565], [7.326, 1.817, 5.6], [7.476, 7.522, 11.395], [5.12, 9.432, 12.066], [4.454, 0.38, 11.66], [4.638, 8.006, 11.47], [1.43, 6.865, 7.313], [6.845, 1.978, 11.7], [1.761, 5.754, 6.162], [8.379, 4.544, 11.594], [0.513, 3.968, 10.116], [8.563, 4.352, 5.33], [3.487, 7.155, 12.248], [5.712, 1.647, 7.714], [4.147, 8.292, 9.955], [5.797, 2.002, 6.143], [7.791, 8.487, 12.666], [2.737, 7.598, 7.943], [9.898, 2.016, 5.634], [8.217, 3.02, 21.911], [9.691, 10.019, 23.295], [4.302, 1.499, 16.867], [9.693, 3.019, 23.295], [1.854, 8.268, 22.192], [10.406, 10.451, 15.064], [0.487, 4.767, 23.663], [2.967, 6.518, 21.908], [6.616, 2.73, 18.04], [5.688, 6.52, 21.714], [8.546, 1.27, 23.724], [3.294, 4.769, 23.722], [8.215, 6.522, 21.912], [2.629, 10.352, 15.332], [0.136, 3.106, 19.557], [5.582, 6.666, 19.678], [0.486, 8.269, 23.666], [9.241, 6.487, 17.613], [5.687, 10.019, 21.714], [5.347, 9.972, 19.586], [3.864, 6.095, 18.782], [0.077, 6.475, 19.584], [0.44, 3.018, 21.707], [5.735, 1.268, 23.671], [2.969, 3.019, 21.907], [8.546, 8.271, 23.724], [4.441, 3.018, 23.298], [9.582, 1.278, 19.808], [7.104, 1.27, 22.199], [3.293, 1.27, 23.721], [1.55, 3.195, 18.032], [8.001, 8.505, 15.853], [7.106, 4.77, 22.198], [5.644, 6.616, 14.642], [2.883, 7.931, 18.326], [0.115, 10.06, 19.519], [0.438, 10.018, 21.708], [6.528, 6.691, 17.871], [0.438, 6.519, 21.709], [8.547, 4.772, 23.723], [8.008, 8.323, 17.971], [7.102, 8.27, 22.201], [1.856, 4.767, 22.192], [4.318, 1.208, 19.857], [8.172, 1.328, 18.232], [2.862, 1.521, 18.424], [9.124, 10.032, 17.984], [4.438, 10.018, 23.298], [1.545, 8.327, 19.885], [3.393, 4.93, 16.596], [9.479, 4.842, 19.784], [4.507, 10.028, 16.23], [1.855, 1.269, 22.191], [9.691, 6.519, 23.295], [9.515, 8.212, 19.559], [5.735, 4.768, 23.668], [1.618, 4.762, 20.045], [4.438, 6.518, 23.298], [5.69, 3.018, 21.713], [5.068, 6.027, 16.347], [4.21, 7.978, 16.707], [4.301, 8.254, 19.854], [3.293, 8.269, 23.72], [1.463, 6.174, 18.029], [0.486, 1.27, 23.663], [6.871, 1.162, 20.017], [10.305, 10.327, 12.29], [1.603, 1.281, 20.063], [5.538, 2.84, 19.693], [2.966, 10.019, 21.908], [8.215, 10.02, 21.911], [5.734, 8.269, 23.673], [9.23, 3.034, 18.037], [6.046, 2.389, 15.99], [6.492, 4.527, 16.254], [1.136, 0.343, 17.782], [1.372, 0.697, 13.338], [6.868, 8.294, 19.973], [3.556, 9.957, 18.204], [8.108, 10.36, 14.729], [0.348, 6.398, 16.131], [9.623, 6.428, 14.303], [2.666, 4.694, 18.264], [7.934, 1.414, 16.16], [0.797, 4.754, 14.866], [5.901, 0.227, 15.038], [6.534, 4.765, 19.932], [7.61, 7.098, 14.25], [6.361, 9.855, 17.848], [3.844, 3.444, 18.882], [1.273, 8.332, 16.762], [7.876, 4.727, 18.022], [1.118, 10.0, 16.212]]}, "structure_after_r2SCAN": {"cell_angstrom": [10.5, 10.5, 29.0], "elements": "O O O Si O Si Si Si Si O O O Si O O Si O O Si O Si O O Si O Si O Si O Si O O O O O Si O O Si O Si O O O O O O Si O O O O O O O Si O Si Si Si Si O Si O O O O O Si O O O O Hf O Hf Hf O O O O O O O O O Hf Hf O O O Hf O Hf O O O O Hf O Hf O O O Hf O Hf Hf O O O O Hf Hf Hf O Hf Hf O Hf O O O Hf Hf Hf O O O Hf O Hf O O O O O O O O Hf O O O O Lu O O Lu O O Lu Lu O Ge O O O O Lu O O O Lu Ge", "tags": "101001111001011111000011000010001111110101010010000100011110101101010100221221221222211121211122222122112111212212211112111122121221112121111222111111111111111111111", "positions_angstrom": [[2.774, 5.354, 10.264], [8.64, 5.703, 7.556], [2.078, 9.781, 9.149], [5.654, 4.928, 6.746], [6.681, 10.021, 8.856], [5.908, 0.911, 9.106], [0.261, 4.994, 13.36], [2.339, 6.452, 11.401], [1.612, 4.813, 9.247], [6.353, 4.644, 8.193], [8.553, 8.902, 7.438], [1.279, 2.49, 12.28], [1.719, 0.686, 8.537], [7.807, 0.807, 12.128], [8.133, 6.024, 11.922], [9.201, 0.512, 11.241], [4.584, 0.599, 9.976], [9.638, 1.991, 10.767], [2.967, 1.622, 5.968], [2.766, 3.223, 5.657], [8.082, 9.222, 8.935], [2.188, 3.916, 8.026], [8.001, 7.855, 9.832], [0.668, 2.551, 10.816], [8.873, 7.211, 5.409], [7.969, 4.474, 8.403], [9.904, 9.843, 5.397], [2.728, 4.519, 6.611], [9.673, 4.152, 12.474], [0.227, 0.651, 5.938], [0.451, 7.987, 6.779], [4.494, 1.259, 5.475], [7.22, 3.453, 12.13], [9.042, 10.146, 9.885], [8.368, 4.446, 9.948], [2.667, 8.34, 9.378], [1.509, 1.66, 9.77], [6.011, 7.072, 11.259], [8.563, 2.838, 6.015], [2.951, 0.165, 12.026], [8.208, 5.837, 5.985], [6.779, 1.928, 10.034], [2.876, 1.287, 7.562], [5.314, 1.572, 12.267], [8.455, 3.114, 7.629], [5.592, 3.574, 5.881], [1.288, 5.805, 12.399], [9.53, 8.482, 6.225], [0.432, 0.506, 7.554], [6.58, 5.996, 5.938], [1.726, 0.815, 5.276], [1.716, 7.683, 10.532], [4.114, 5.325, 6.872], [0.811, 6.047, 8.565], [7.326, 1.817, 5.6], [7.563, 7.464, 11.336], [5.178, 9.414, 12.021], [4.444, 0.32, 11.59], [4.717, 7.983, 11.413], [1.43, 6.865, 7.313], [6.755, 1.978, 11.645], [1.761, 5.754, 6.162], [8.381, 4.457, 11.552], [0.565, 4.01, 10.138], [8.563, 4.352, 5.33], [3.598, 7.101, 12.201], [5.712, 1.647, 7.714], [4.174, 8.3, 9.923], [5.797, 2.002, 6.143], [7.949, 8.391, 12.61], [2.737, 7.598, 7.943], [9.898, 2.016, 5.634], [8.665, 2.749, 21.507], [10.139, 9.748, 22.891], [4.768, 1.236, 16.519], [10.141, 2.748, 22.892], [2.302, 7.998, 21.788], [10.776, 10.152, 14.884], [0.935, 4.496, 23.259], [3.415, 6.248, 21.504], [7.062, 2.496, 17.616], [6.136, 6.25, 21.31], [8.994, 0.999, 23.32], [3.743, 4.498, 23.318], [8.663, 6.251, 21.508], [3.028, 10.142, 15.047], [0.583, 2.821, 19.157], [6.032, 6.396, 19.278], [0.934, 7.999, 23.262], [9.682, 6.24, 17.284], [6.135, 9.748, 21.31], [5.76, 9.71, 19.203], [4.338, 5.81, 18.356], [0.503, 6.217, 19.211], [0.888, 2.747, 21.304], [6.183, 0.998, 23.267], [3.417, 2.748, 21.503], [8.994, 8.0, 23.32], [4.889, 2.747, 22.894], [10.017, 1.031, 19.418], [7.552, 0.999, 21.795], [3.742, 0.999, 23.317], [1.993, 2.907, 17.632], [8.383, 8.287, 15.569], [7.554, 4.499, 21.794], [5.888, 6.411, 14.304], [3.328, 7.661, 17.978], [0.529, 9.796, 19.159], [0.886, 9.747, 21.305], [6.959, 6.431, 17.467], [0.886, 6.249, 21.305], [8.995, 4.501, 23.319], [8.429, 8.078, 17.615], [7.55, 8.0, 21.797], [2.304, 4.496, 21.788], [4.765, 0.957, 19.483], [8.62, 1.083, 17.798], [3.316, 1.252, 18.052], [9.541, 9.773, 17.64], [4.886, 9.748, 22.895], [1.98, 8.053, 19.528], [3.764, 4.64, 16.196], [9.936, 4.563, 19.4], [4.964, 9.77, 15.886], [2.303, 0.999, 21.788], [10.139, 6.249, 22.891], [9.95, 7.95, 19.21], [6.183, 4.498, 23.264], [2.087, 4.474, 19.653], [4.886, 6.247, 22.894], [6.138, 2.747, 21.31], [5.424, 5.753, 16.01], [4.612, 7.718, 16.365], [4.749, 7.966, 19.481], [3.741, 7.998, 23.316], [1.916, 5.901, 17.693], [0.934, 0.999, 23.259], [7.314, 0.901, 19.602], [10.128, 10.423, 12.407], [2.048, 1.039, 19.688], [5.998, 2.569, 19.285], [3.414, 9.748, 21.504], [8.663, 9.749, 21.507], [6.182, 7.998, 23.269], [9.69, 2.775, 17.62], [6.478, 2.144, 15.56], [6.942, 4.328, 15.824], [1.563, 0.07, 17.472], [1.455, 0.683, 13.272], [7.308, 8.026, 19.581], [3.982, 9.693, 17.868], [8.532, 10.075, 14.282], [0.782, 6.118, 15.838], [9.932, 6.208, 14.131], [3.095, 4.405, 17.886], [8.349, 1.164, 15.756], [0.995, 4.368, 14.632], [6.307, -0.035, 14.673], [6.986, 4.496, 19.526], [7.903, 6.823, 14.12], [6.744, 9.584, 17.46], [4.296, 3.18, 18.498], [1.708, 8.046, 16.46], [8.316, 4.458, 17.623], [1.561, 9.704, 15.931]]}, "run_times": ["melt and quench of 2 cells with the learned potential PET-MAD, 64 runs (165 atoms): 2,014 to 6,081 s each on 4 vCPUs (AMD EPYC, Intel Xeon).", "r²SCAN relaxation, 128 runs (165 atoms): 111 to 1,196 s each on 16 vCPUs (AMD EPYC, Intel Xeon).", "HSE06 single point, 4 runs (165 atoms): 721 to 975 s each on 16 vCPUs (AMD EPYC, Intel Xeon)."]}